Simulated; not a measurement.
{"formula": "Bi3InTe6", "space_group": "R3m", "property": "point defect", "of": {"defect": "Te vacancy", "site": ["Te", "3a", 0, 0, 0.1972]}, "method": {"name": "HSE06 supercell at one k-point, with the atoms held where r²SCAN+rVV10 left them after a search in PBEsol, and corrected for its size", "program": "VASP 6.6.1, with our DFT code for the band gap and the permittivities, and pydefect 0.10.1 for the correction", "known_error": "Seven anion vacancies' levels were 0.5 eV from measured ones on average."}, "notes": ["The remaining notes are on the crystal's structure and ground state.", "Without spin–orbit coupling, the gap in r²SCAN+rVV10 of a compound of Pb, Bi or Po can be far wider than the real one, as it is in PbTe and Bi₂Te₃.", "With spin–orbit coupling a gap in r²SCAN+rVV10 is usually too narrow, so it needn't be nearer the real one than the gap without."], "caution": "Some of these results are doubtful; see the notes after them.", "values": {"host_band_gap_eV": 0.49, "stable_charges": null, "transition_levels": [{"charges": "+2/+1", "above_valence_band_eV": null, "below_conduction_band_eV": null}, {"charges": "+1/0", "above_valence_band_eV": null, "below_conduction_band_eV": null}]}, "structure": {"cell": {"a": 4.355, "c": 62.169}, "sites": [["Bi", "3a", 0, 0, 0], ["Bi", "3a", 0, 0, 0.1032], ["Bi", "3a", 0, 0, 0.5028], ["In", "3a", 0, 0, 0.6027], ["Te", "3a", 0, 0, 0.1972], ["Te", "3a", 0, 0, 0.3001], ["Te", "3a", 0, 0, 0.4086], ["Te", "3a", 0, 0, 0.6944], ["Te", "3a", 0, 0, 0.8028], ["Te", "3a", 0, 0, 0.9127]], "relaxed_in": "r²SCAN+rVV10", "starting_structure": "a calculated one, made by putting other elements into a structure from the Materials Project or the Crystallography Open Database and relaxing it with the learned potential PET-OMat"}, "ground_state": {"method": "r²SCAN+rVV10", "program": "our DFT code", "energy_above_hull_meV_per_atom": 11, "magnetic_order": "none"}, "notes_on_the_results": {"notes": ["Charges from +2 to 0 were calculated, in a supercell of 70 atoms whose images lie 11.5 Å apart. There, at one mean-value k-point, away from Γ, VASP relaxed nine defect structures with PBEsol, and then, with r²SCAN+rVV10, the best at each charge that the defect held. A relaxation stops, often at its first step in the second functional, once it is predicted to gain under 4 meV more in the first or 8 meV in the second, and that gain is counted. One that runs out of steps may have up to 50 meV left. The size correction (after Kumagai and Oba) uses a static permittivity taken as 24 to 106 by axis. In our DFT code's perturbation theory with r²SCAN a polar vibration is too near zero in frequency to fix the permittivity, and that vibration is taken as real and very soft. Of three sites it is on the one that is lowest at a charge of +2, by 0.02 and 0.25 eV in PBEsol. Its other charges were started only there, and on another site its levels may differ. Of the six sites that Te has, only three were calculated.", "VASP then ran HSE06 on two of the defect's structures and on the perfect cell, with the atoms held. Those are the states that were stable in r²SCAN or might become so, and the hybrid hasn't tested any other charge. The valence-band top is the perfect cell's highest level, moved by r²SCAN's step from its k-point to the true top, and the gap of 0.5 eV is HSE06's by our DFT code. Spin–orbit coupling is left out, and may narrow that gap by up to about 1 eV.", "As the Fermi level rises through the gap, the defect's charge seems to go from +2 to +1, then 0. (+2/+1) isn't settled: at a charge of +1, not every starting structure settled in the search for a distortion that traps its electron. (+1/0) isn't settled: at a charge of +1, not every starting structure settled in the search for a distortion that traps its electron. It isn't known whether the defect can turn negative.", "Counting from the valence-band top, the study from r²SCAN+rVV10's energies, in the same gap, has (+2/0) unsettled at 0.48 eV.", "At a charge of +2, its 3 nearest Bi (at first 3.05 Å away) move about 0.25 Å outwards."]}, "run_times": {"this_property": ["Our DFT code, r²SCAN single point, 2 runs (10 atoms): 8 s (49 k-points) and 16 s (169 k-points) on 4 vCPUs (Intel Xeon).", "Our DFT code, r²SCAN single point with band energies (10 atoms, 100 k-points, bands at 59 k-points): 15 s on 16 vCPUs (AMD EPYC).", "Our DFT code, r²SCAN single point with band energies, 2 runs (10 atoms): 13 s (64 k-points, bands at 4 k-points) and 17 s (100 k-points, bands at 26 k-points) on 4 vCPUs.", "Our DFT code, HSE06 single point with band energies, 2 runs (10 atoms, 49 k-points): 1.9 min (bands at 3 k-points) and 3.2 min (bands at 7 k-points) on 16 vCPUs (AMD EPYC).", "Our DFT code, r²SCAN DFPT Γ-point phonons, permittivity and Born charges with their ground state (10 atoms, 100 k-points, 200-point k-mesh for the density and further k-points of its own for the field's response): 4.0 min on 16 vCPUs (AMD EPYC).", "Our DFT code, r²SCAN DFPT Γ-point phonons with their ground state (10 atoms, 361 k-points): 2.5 min on 16 vCPUs (AMD EPYC).", "pydefect, finite-size charge corrections, 8 runs: 2 to 4 s each on 4 vCPUs, summing to 23 s.", "Its runs, timed or not, include those on the perfect crystal, and the semilocal search for the defect's structures."]}}